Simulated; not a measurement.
{"formula": "BiFeSc2O6", "space_group": "R3", "property": "effective masses", "method": {"name": "r²SCAN+U without spin–orbit coupling or phonons, as the bare bands' conductivity masses, averaged over each edge's carriers at 300 K", "program": "The DFT code and BoltzTraP2 26.3.1"}, "notes": ["A carrier's mass is the harmonic mean over directions.", "The distance to the next band is the least at one k-point, among the states within 0.1 eV of the edge.", "The masses are averaged over magnetic domains.", "Spin–orbit coupling on its heavy atoms can change the masses markedly.", "The moments are held in their order, which a real crystal may have lost at 300 K. Another order, even of nearly the same energy, can halve or double a heavy mass.", "These masses can depend strongly on the U, and with the same U two codes differed by a quarter in one of our tests. Real carriers in such a crystal may hop as small polarons, which are left out.", "The remaining notes are on the crystal's structure and ground state.", "In our tests on oxides, the gap in r²SCAN with a U missed measured ones by 0.5 eV on average, and was about as often too wide as too narrow.", "With spin–orbit coupling a gap in r²SCAN+U is usually too narrow, so it needn't be nearer the real one than the gap without.", "r²SCAN+U can choose the wrong magnetic order, or give one to a crystal that really has none."], "caution": "Some of these results are doubtful; see the notes after them.", "structure": {"cell": {"a": 5.441, "c": 14.406}, "sites": [["Bi", "3a", 0, 0, 0], ["Fe", "3a", 0, 0, 0.4822], ["Sc", "3a", 0, 0, 0.2728], ["Sc", "3a", 0, 0, 0.7813], ["O", "9b", 0.017, 0.6686, 0.5416], ["O", "9b", 0.0312, 0.4156, 0.0475]], "relaxed_in": "r²SCAN+U (U = 2.5 eV on Fe)", "starting_structure": "a calculated one from the Alexandria database"}, "values": {"electron_mass_mₑ": 29, "electron_masses_by_direction_mₑ": {"in the ab plane": 33, "along c": 24}, "electron_density_of_states_mass_mₑ": 24, "effective_density_of_conduction_states_at_300_K_per_cm3": 2.9e+21, "distance_to_the_next_conduction_band_of_its_spin_eV": 0.01, "hole_mass_mₑ": 3.3, "hole_masses_by_direction_mₑ": {"in the ab plane": 3.7, "along c": 2.8}, "hole_density_of_states_mass_mₑ": 3.4, "effective_density_of_valence_states_at_300_K_per_cm3": 1.6e+20, "distance_to_the_next_valence_band_of_its_spin_eV": 0.11}, "ground_state": {"method": "r²SCAN+U", "program": "dft", "energy_above_hull_meV_per_atom": 98, "magnetic_order": "antiferromagnetic"}, "notes_on_the_results": {"notes": ["The magnetic cell is twice as large as the crystal's primitive cell. That folds the bands, so the next band can be the same one, brought from another wavevector."], "on_the_method": {"known_error": "We have no test on magnets or on bands as narrow as its electrons' and holes', whose masses depend strongly on the functional and the U, and whose real carriers often hop as small polarons."}}, "run_times": {"this_property": ["r²SCAN+U single point with band energies, 5 runs (20 atoms, 200 k-points, spin-polarised): from 59 s (bands at 114 k-points) to 2.4 min (bands at 320 k-points) on 16 vCPUs (AMD EPYC), summing to 9.1 min.", "BoltzTraP2, band interpolation and Boltzmann transport (20 atoms, 12 bands, 468 irreducible k-points): 14 s on 4 vCPUs (AMD EPYC).", "Together these used 2.4 vCPU-hours."]}}